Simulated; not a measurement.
{"formula": "Ag2O3", "space_group": "Fdd2", "property": "Seebeck coefficient against doping and temperature", "of": {"carriers": "electrons"}, "method": {"name": "Boltzmann equation at a constant relaxation time, on r²SCAN's bands with spin–orbit coupling", "program": "The DFT code and BoltzTraP2 26.3.1", "known_error": "In our tests on 18 doped crystals with gaps under 1 eV in r²SCAN, it missed 76 measured coefficients by 24 μV/K in the median, and nine in ten by under 100."}, "notes": ["BoltzTraP2 interpolated the bands from 180 k-points that symmetry leaves distinct, and misses further points near the edges by about 1 meV.", "Each mass is that of one parabolic band with as many electrons and the same conductivity or Seebeck coefficient. Those are of the electrons alone, and count the undoped crystal's own among them.", "The values without an axis are for grains of all orientations side by side.", "While one sign of carrier conducts, the coefficient depends on how the relaxation time changes with energy, and not on its length. The second set of values has scattering in proportion to the density of states, which in doped crystals missed measurements by more, nearly always falling short, and sometimes had the wrong sign.", "The highest power factor is sought among the dopings of 10¹⁷ to 10²¹ per cm³ that give the coefficient the carriers' own sign, and leave the Fermi level within 0.5 eV of the gap.", "Doping only moves the Fermi level in the static crystal's bands, which is crude at 10²¹ per cm³. Phonon drag and polarons are left out, and whether the crystal can be so doped or so heated isn't calculated.", "The remaining notes are on the crystal's structure and ground state.", "In our tests on oxides and fluorides of Cu or Ag that is beyond divalent, the gap in r²SCAN was typically 45 to 65% narrower than HSE06's, which may itself be too wide."], "caution": "Some of these results are doubtful; see the notes after them.", "values": {"net_doping_per_cm3": [1e+18, 1e+19, 1e+20, 1e+21], "seebeck_coefficient_microvolt_per_K": {"300 K": [-591, -394, -206, -59], "600 K": [-581, -479, -286, -110], "900 K": [-362, -393, -329, -149]}, "seebeck_coefficient_with_scattering_by_density_of_states_microvolt_per_K": {"300 K": [-516, -322, -152, -29], "600 K": [-582, -423, -231, -60], "900 K": [-417, -401, -274, -91]}, "seebeck_coefficient_by_axis_microvolt_per_K": {"a": {"300 K": [-594, -396, -207, -58], "600 K": [-588, -480, -286, -111], "900 K": [-383, -406, -330, -149]}, "b": {"300 K": [-578, -382, -198, -63], "600 K": [-538, -475, -283, -108], "900 K": [-286, -346, -328, -152]}, "c": {"300 K": [-594, -397, -208, -59], "600 K": [-597, -481, -286, -112], "900 K": [-382, -406, -330, -148]}}, "conductivity_over_relaxation_time_1e18_per_ohm_m_s": {"300 K": [0.028, 0.28, 2.7, 23], "600 K": [0.036, 0.25, 2.4, 21], "900 K": [0.35, 0.45, 2.1, 18]}, "conductivity_over_relaxation_time_by_axis_1e18_per_ohm_m_s": {"a": {"300 K": [0.033, 0.33, 3.2, 28], "600 K": [0.042, 0.3, 2.9, 25], "900 K": [0.41, 0.53, 2.5, 21]}, "b": {"300 K": [0.018, 0.18, 1.7, 14], "600 K": [0.022, 0.15, 1.5, 13], "900 K": [0.23, 0.29, 1.3, 11]}, "c": {"300 K": [0.033, 0.33, 3.2, 28], "600 K": [0.042, 0.3, 2.9, 25], "900 K": [0.41, 0.53, 2.5, 21]}}, "undoped_seebeck_coefficient_microvolt_per_K": {"600 K": -479, "900 K": -356}, "undoped_seebeck_coefficient_with_scattering_by_density_of_states_microvolt_per_K": {"600 K": -610, "900 K": -418}, "undoped_seebeck_coefficient_by_axis_microvolt_per_K": {"a": {"600 K": -499, "900 K": -379}, "b": {"600 K": -366, "900 K": -278}, "c": {"600 K": -524, "900 K": -378}}, "undoped_conductivity_over_relaxation_time_1e18_per_ohm_m_s": {"600 K": 0.021, "900 K": 0.34}, "undoped_conductivity_over_relaxation_time_by_axis_1e18_per_ohm_m_s": {"a": {"600 K": 0.025, "900 K": 0.4}, "b": {"600 K": 0.014, "900 K": 0.23}, "c": {"600 K": 0.024, "900 K": 0.4}}, "undoped_carriers_of_each_sign_per_cm3": {"600 K": 7.2e+17, "900 K": 1.4e+19}, "fermi_level_above_the_conduction_band_bottom_eV": {"300 K": [-0.11, -0.05, 0.02, 0.16], "600 K": [-0.26, -0.16, -0.03, 0.14], "900 K": [-0.27, -0.24, -0.11, 0.1]}, "conductivity_mass_in_electron_masses": {"300 K": [1.0, 1.0, 1.0, 1.2], "600 K": [1.1, 1.1, 1.2, 1.4], "900 K": [1.4, 1.4, 1.4, 1.6]}, "seebeck_mass_in_electron_masses": {"300 K": [2.1, 2.1, 2.2, 2.0], "600 K": [2.1, 2.1, 2.1, 2.0], "900 K": [2.1, 2.1, 2.1, 2.0]}, "highest_power_factor_over_relaxation_time_1e10_W_per_m_K2_s": {"300 K": 13, "600 K": 28, "900 K": 40}, "doping_at_that_power_factor_per_cm3": {"300 K": 2e+20, "600 K": 5e+20, "900 K": 7e+20}, "seebeck_coefficient_at_that_power_factor_microvolt_per_K": {"300 K": -146, "600 K": -160, "900 K": -172}, "gap_of_these_bands_eV": 0.7}, "structure": {"cell": {"a": 10.495, "b": 12.902, "c": 3.695}, "sites": [["Ag", "16b", 0.1175, 0.2035, 0], ["O", "8a", 0, 0, 0.0864], ["O", "16b", 0.0173, 0.3323, 0.1199]], "relaxed_in": "r²SCAN", "starting_structure": "a measured one from the Crystallography Open Database"}, "ground_state": {"method": "r²SCAN", "program": "dft", "energy_above_hull_meV_per_atom": 86, "magnetic_order": "none"}, "notes_on_the_results": {"notes": ["The undoped crystal's own electrons and holes change the coefficient by 10 μV/K or more up to 10¹⁸ per cm³ at 600 K and up to 10¹⁹ at 900 K, and the second set's often at heavier doping and lower temperature too. Those values hang on the gap, and on giving electrons and holes the same relaxation time. r²SCAN usually makes a gap too narrow. HSE06 gives these bands a gap of 1.71 eV.", "The bands have a gap of 0.70 eV, against a gap of 0.71 eV without spin–orbit coupling.", "Within 0.3 eV of their bottom, the conduction bands have minima at a point near k = (0.99, 0.66, 0.25) (4 valleys, with one spin) and at a point near k = (1, 0.69, 0.24) (4 valleys, with one spin, 0.03 eV higher). Here k is in the reciprocal axes of the conventional cell. Valleys with a barrier of under 15 meV between them count as one. Where the coupling parts the spins, a valley that is named for a point may lie beside it.", "The undoped values hang on the gap, and the coefficient above all on the assumption that electrons and holes have the same relaxation time. At 300 K the gap is too wide for the sums to give them."]}, "run_times": {"this_property": ["r²SCAN+SOC single point with band energies, 2 runs (10 atoms, 192 k-points): 17 s (bands at 72 k-points) and 35 s (bands at 148 k-points) on 16 vCPUs (AMD EPYC).", "BoltzTraP2, band interpolation and Boltzmann transport (10 atoms, 20 bands, 180 irreducible k-points): 11 s on 4 vCPUs (AMD EPYC).", "BoltzTraP2, band interpolation and search for valleys (10 atoms, 20 bands, 180 irreducible k-points): 5 s on 4 vCPUs (AMD EPYC).", "Together these used 15 vCPU-minutes."]}}